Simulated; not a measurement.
{"formula": "Cs2ReI4Cl2", "space_group": "C2/m", "property": "band gap", "method": {"name": "HSE06, without phonons or spin–orbit coupling", "program": "dft", "known_error": "In our one test on a magnet of a 4d or 5d metal HSE06's gap was about 2 eV wider than the measured one, and in 44 magnetic insulators of 3d metals it missed by 0.7 eV on average."}, "notes": ["Whether the gap is direct is judged in the zone of the magnetic cell, which is twice as large as the crystal's primitive cell and folds its bands.", "Spin–orbit coupling, which is left out, may change this gap.", "The remaining notes are on the crystal's structure and ground state.", "The magnetic orders were compared without spin–orbit coupling, which is strong on Re, and can change which is lowest.", "r²SCAN+rVV10 can choose the wrong magnetic order, or give one to a crystal that really has none."], "structure": {"cell": {"a": 10.78, "b": 11.277, "c": 7.792, "beta": 133.85}, "sites": [["Cs", "4h", 0, 0.2287, 0.5], ["Re", "2a", 0, 0, 0], ["I", "4g", 0, 0.2432, 0], ["I", "4i", 0.2686, 0, 0.4857], ["Cl", "4i", 0.1983, 0, 0.9596]], "relaxed_in": "r²SCAN+rVV10", "starting_structure": "a calculated one from the Alexandria database"}, "values": {"band_gap_eV": 2.26, "gap_type": "indirect", "least_direct_gap_eV": 2.36, "band_gap_with_spin_orbit_eV": null}, "ground_state": {"method": "r²SCAN+rVV10", "program": "dft", "energy_above_hull_meV_per_atom": 22, "band_gap_eV": 1.58, "band_gap_with_spin_orbit_eV": 1.43, "magnetic_order": "antiferromagnetic"}, "notes_on_the_results": {"notes": ["HSE06 with spin–orbit coupling isn't set up here for magnets. The change that the coupling makes in r²SCAN+rVV10 would leave a gap of 2.11 eV, but what it does to this partly filled shell there needn't hold in HSE06."]}, "run_times": {"this_property": ["HSE06 single point with band energies (18 atoms, 12 k-points, bands at 9 k-points, spin-polarised): 42 s on 32 vCPUs (AMD EPYC)."]}}